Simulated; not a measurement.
{"formula": "Ca2Fe9O13", "space_group": "C2/m", "property": "magnetic ground state among collinear orders", "method": {"name": "r²SCAN", "program": "dft", "known_error": "On oxides and halides that come out as metals without a U in our tests, it told rightly whether a magnet has a net moment or is an antiferromagnet in 25 of 44, and gave moments to 32 of 38 that have no magnetic order. Its competing phases and elements may have used any of our builds. Put on one zero, their energies agreed within 0.13 meV per atom in nine of ten, but about one magnetic run in fifty ended in another state."}, "notes": ["The moments are spins alone, and a site's is that within a sphere whose radius is about 0.4 of its atom's shortest bond.", "A label such as Fe1 counts that element's sites, in the structure's order.", "Plain r²SCAN's moments in the antiferromagnetic metals that we tested were about right where the measured ones are large, but 1 to 2 μB too high where those are about 2 μB or less. Plain r²SCAN also gives moments, small or large, to many metals that have no magnetic order.", "Without a U, r²SCAN can turn an insulating oxide or halide with moments into a metal.", "r²SCAN puts the magnetic metals Cr, Fe and Co too low in energy beside many of their compounds, so this crystal's energy above the hull may be too high."], "caution": "Some of these results are doubtful; see the notes after them.", "structure": {"cell": {"a": 10.167, "b": 2.963, "c": 16.841, "beta": 99.21}, "sites": [["Ca", "4i", 0.2819, 0, 0.2708], ["Fe", "2a", 0, 0, 0], ["Fe", "4i", 0.1476, 0, 0.5407], ["Fe", "4i", 0.2536, 0, 0.919], ["Fe", "4i", 0.4403, 0, 0.625], ["Fe", "4i", 0.4955, 0, 0.831], ["O", "2d", 0, 0.5, 0.5], ["O", "4i", 0.0849, 0, 0.6424], ["O", "4i", 0.1086, 0, 0.1127], ["O", "4i", 0.1333, 0, 0.8195], ["O", "4i", 0.1988, 0, 0.4278], ["O", "4i", 0.3681, 0, 0.0313], ["O", "4i", 0.39, 0, 0.7286]], "relaxed_in": "r²SCAN", "starting_structure": "a calculated one from the Materials Project"}, "values": {"magnetic_order": "antiferromagnetic", "kind_of_order_is_decided_in_this_method": true, "net_moment_μB_per_formula_unit": 0.0, "site_moments_μB": {"Fe1": [3.6, -3.6], "Fe2": [3.52, -3.52], "Fe3": [3.45, -3.45], "Fe4": [3.51, -3.51], "Fe5": [3.44, -3.44], "O2": [0.03, -0.03], "O3": [0.08, -0.08], "O5": [0.07, -0.07]}, "list_of_orders": [{"order": "the ground state's order (spins opposed in all of the Fe3–Fe5 pairs at 2.95 Å, all of the Fe2–Fe4 pairs at 2.96 Å, all of the Fe1–Fe3 pairs at 3.00 Å, all at 3.06 Å, all of the Fe4–Fe5 pairs at 3.53 Å, all of the Fe3–Fe5 pairs at 4.22 Å and all of the Fe2–Fe4 pairs at 4.23 Å)", "energy_meV_per_magnetic_atom": -67}, {"order": "spins opposed in all of the Fe3–Fe5 pairs at 2.95 Å, all of the Fe2–Fe4 pairs at 2.96 Å, none of the Fe1–Fe3 pairs at 3.00 Å, none at 3.06 Å, all of the Fe4–Fe5 pairs at 3.53 Å, all of the Fe3–Fe5 pairs at 4.22 Å and all of the Fe2–Fe4 pairs at 4.23 Å", "energy_meV_per_magnetic_atom": -65}, {"order": "spins opposed in half of the Fe3–Fe5 pairs at 2.95 Å, all of the Fe2–Fe4 pairs at 2.96 Å, none of the Fe1–Fe3 pairs at 3.00 Å, none at 3.06 Å, all of the Fe4–Fe5 pairs at 3.53 Å, half of the Fe3–Fe5 pairs at 4.22 Å and all of the Fe2–Fe4 pairs at 4.23 Å", "energy_meV_per_magnetic_atom": -58}, {"order": "parallel spins", "energy_meV_per_magnetic_atom": 0}]}, "ground_state": {"method": "r²SCAN", "program": "dft", "energy_above_hull_meV_per_atom": 52}, "notes_on_the_results": {"notes": ["By their coarse meshes of k-points, the list's energies can be several meV off.", "Spins are parallel out to 2.96 Å, and opposed in all of the Fe1–Fe3 pairs at 3.04 Å and in all of the Fe2–Fe2 pairs at 3.05 Å. The spins form alternating (001) layers, 1.4 to 3.4 Å apart. The pairs that O bridges at over 140° are Fe–O–Fe at 4.28 Å (167 to 180°) and 4.56 Å (180°), all opposed.", "This is the lowest state found from 81 collinear starts. The list's distances and energies, per Fe, are from rougher runs with fewer k-points, on the structure relaxed from parallel spins. With the two compared states relaxed and with the full k-points, this state lies 96 meV per Fe below parallel spins. The list leaves out further states, from −56 up."]}}